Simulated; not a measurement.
{"material": "amorphous SiO₂/largely crystalline HfO₂ with an oxide layer of 75% Dy and 25% Zr", "family": "dipole layers between amorphous silica and largely crystalline hafnia", "design": {"dopant": "Dy", "codopant": "Zr", "share": 25}, "added_cations_1e14_per_cm2": {"Dy": 5.44, "Zr": 1.81}, "method": "Learned potentials made this structure. NEP89 quenched the two films, and PET-MAD relaxed them, and then, with every mass set to 25 u, melted the middle of the stack at 5000 K, held it at 3200 K for 4.5 ps, cooled it to 1400 K in 9 ps and then to 100 K, and relaxed it. r²SCAN in our DFT code at 500 eV (PAW, Γ point, dipole correction) then relaxed it for up to 12 steps, towards 0.12 eV/Å. Atoms tagged 0 stayed where the potentials put them, and those tagged 2 moved as one body. The undoped stacks' and crystalline oxides' values were calculated beforehand in our DFT code, with the same PAW files. A threshold shift is the vacuum step of a blank, which is the same stack with a layer of HfO₂, less this stack's. The learned potential is poor for open 4f shells, so it melted Y in place of Dy, and only the DFT relaxation tells the two apart. There Dy is trivalent, with its 4f electrons held in the core, so their levels are left out of the gap.", "check_against_measurements": "This method missed its check: for six elements, differences between mean shifts were 0.32 V off, where 0.25 was allowed and predicting no change gives 0.44. That supports a large change's direction, and not its size. The other quantities are unchecked. Measured with Dy alone, in other stacks: about −0.25 V from a 1 nm cap, of which an unknown share reached the interface (Van Elshocht et al., Journal of Vacuum Science and Technology B 27, 209, 2009). No measured shift was compared for Zr.", "limits": "There is no silicon channel, gate metal or fixed charge, and the layer was put at the interface by hand. The potentials have no explicit long-range electrostatics. PET-MAD's energies favour large dipoles more than r²SCAN's do, so it probably exaggerates differences between layers. The slab's free faces can set its gap. The melt's height is fixed by an assumed volume for each oxide, which the added thickness mostly repeats.", "note": "This is one small glass. Its step scatters from glass to glass by 0.6 to 1.2 V, depending on the layer, so only the mean of many is a prediction. A state's shares are as our DFT code divides it among the atoms, and another division would give other shares.", "caution": "Some of these results are doubtful; see the notes after them.", "zero_of_the_shifts": "The blank only adds HfO₂ to HfO₂, which should shift nothing, yet its vacuum step lies 0.26 ± 0.05 V from that of the stack with no layer, for an unknown cause. So the zero of these shifts is unsure by about that much, and those from the blank were mostly more negative than the measured ones.", "threshold_shift_of_all_cells_V": {"mean": -0.361, "standard_error": 0.074, "cells": 127, "mean_from_the_stack_with_no_layer": -0.1}, "r2SCAN": {"vacuum_step_hafnia_less_silica_eV": -2.017, "slab_gap_eV": 4.273, "highest_filled_state_shares": {"O": 0.94, "Si": 0.0, "Hf": 0.04, "Dy": 0.01, "Zr": 0.0}, "lowest_empty_state_shares": {"O": 0.39, "Si": 0.0, "Hf": 0.53, "Dy": 0.0, "Zr": 0.08}, "threshold_shift_V": 0.34, "largest_force_left_eV_per_angstrom": 0.172, "dopants": {"Dy": {"effective_coordination_number": 5.24, "oxygen_bond_angstrom": 2.258, "share_of_its_oxygens_on_Si": 0.65, "share_of_its_oxygens_on_Hf": 0.39}, "Zr": {"effective_coordination_number": 5.16, "oxygen_bond_angstrom": 2.09, "share_of_its_oxygens_on_Si": 0.0, "share_of_its_oxygens_on_Hf": 0.92}}, "Si_O_Si_bridges": 40, "oxygens_on_one_Si": 16, "O_O_bonds": 0}, "structure_from_the_learned_potentials": {"cell_angstrom": [10.5, 10.5, 29.0], "elements": "O O O O Si O O Si Si Si O O Si O O O O Si Si O O O O O Si Si O Si O O O O O Si Si Si O Si Si Si Si O O O O O O Si O O O O O O O O O O Si Si Si O O Si O O Si O O O Si O O O Hf O O Hf O O O Hf O O Hf O Hf Hf O O O O Hf Hf Hf O O O Hf Hf O O O O O O O Hf Hf Hf Hf O O Hf Hf O O O O Hf O O Hf Hf O Hf O Hf O O O Hf O O O O O O Hf O O O O O O Dy O Dy Dy O O O O Dy O O O Dy Zr O O Zr O Dy O", "tags": "010010111110011101101110100110101000000001110010011010100001000001101110212112121222212221121112211222222211111112221111121121121212121222221211111111111111111111111", "positions_angstrom": [[6.782, 2.084, 7.354], [9.468, 5.918, 16.093], [2.41, 1.189, 8.151], [6.141, 0.869, 5.114], [3.698, 8.11, 12.836], [6.708, 7.78, 6.383], [5.953, 5.733, 12.013], [9.655, 0.78, 11.757], [10.313, 5.342, 9.661], [8.711, 8.706, 12.65], [2.281, 3.086, 14.985], [4.824, 8.987, 5.235], [7.979, 6.825, 6.801], [3.769, 1.36, 11.199], [4.665, 6.071, 9.779], [1.628, 2.838, 12.127], [10.348, 5.186, 8.036], [5.518, 6.831, 10.9], [8.303, 7.286, 9.767], [9.706, 1.882, 7.757], [1.837, 9.304, 9.437], [4.443, 10.062, 16.908], [8.755, 5.766, 10.016], [5.014, 4.557, 7.551], [6.245, 8.054, 14.582], [10.426, 5.354, 6.421], [1.465, 5.712, 5.969], [0.138, 3.476, 12.008], [6.758, 7.517, 10.128], [2.702, 5.34, 8.247], [0.016, 3.907, 10.425], [10.083, 3.88, 5.864], [9.538, 2.288, 12.319], [9.359, 0.531, 8.591], [7.016, 2.098, 5.741], [4.957, 0.007, 5.843], [5.346, 5.989, 5.293], [6.513, 0.741, 8.211], [1.21, 9.049, 7.875], [5.143, 7.518, 5.902], [9.977, 2.309, 6.21], [9.056, 8.169, 11.053], [8.522, 10.32, 12.418], [0.741, 6.476, 10.298], [9.336, 6.486, 5.925], [7.905, 10.429, 8.23], [6.699, 3.875, 13.79], [2.366, 6.455, 7.12], [0.948, 1.643, 5.875], [7.437, 7.995, 13.393], [5.89, 1.298, 9.609], [7.331, 5.355, 6.99], [4.637, 8.038, 11.492], [8.602, 1.874, 5.401], [4.047, 3.45, 9.636], [1.222, 7.476, 7.665], [6.362, 3.542, 5.341], [3.753, 7.246, 6.766], [2.174, 0.802, 6.555], [5.648, 4.246, 12.636], [5.979, 4.816, 6.271], [10.334, 9.829, 8.15], [5.356, 10.391, 7.44], [4.13, 4.898, 8.868], [1.809, 9.721, 6.527], [2.545, 6.962, 12.673], [4.885, 2.28, 10.455], [3.577, 0.885, 5.735], [9.515, 0.928, 10.128], [5.799, 3.11, 11.491], [5.282, 0.2, 15.663], [8.545, 7.534, 8.121], [7.717, 5.59, 22.059], [2.409, 1.793, 20.213], [2.465, 6.709, 22.356], [0.811, 6.812, 18.176], [1.874, 9.486, 16.548], [9.467, 1.458, 22.357], [9.722, 1.655, 20.182], [7.715, 8.116, 21.867], [2.597, 4.275, 19.449], [4.215, 4.126, 23.456], [4.207, 2.869, 21.873], [5.965, 8.082, 23.819], [2.465, 1.46, 22.357], [9.5, 2.951, 15.573], [5.967, 6.708, 22.351], [4.214, 9.375, 23.454], [2.468, 5.275, 23.886], [3.889, 9.889, 19.364], [6.324, 9.105, 19.003], [0.712, 8.116, 21.87], [5.752, 0.473, 18.435], [2.628, 0.138, 18.029], [9.712, 5.608, 17.935], [5.968, 5.274, 23.879], [0.713, 2.866, 21.875], [5.94, 6.869, 20.302], [6.031, 5.742, 17.332], [5.966, 1.458, 22.356], [9.466, 2.831, 23.827], [2.463, 8.082, 23.825], [5.965, 0.022, 23.882], [2.466, 0.024, 23.883], [4.215, 0.343, 22.063], [7.715, 2.866, 21.871], [9.585, 10.119, 16.66], [0.749, 2.548, 16.081], [9.656, 0.306, 18.556], [4.18, 3.063, 19.709], [4.346, 7.995, 19.709], [0.88, 0.831, 14.785], [10.451, 4.637, 13.123], [0.715, 9.371, 23.454], [7.716, 9.37, 23.452], [9.466, 0.021, 23.884], [6.919, 4.307, 16.388], [4.028, 1.798, 18.162], [9.187, 9.155, 19.489], [0.638, 8.026, 19.776], [9.523, 6.768, 20.224], [7.716, 0.341, 22.065], [7.692, 7.799, 19.739], [0.365, 9.545, 15.346], [9.465, 8.079, 23.822], [0.882, 3.013, 19.57], [0.85, 4.144, 17.596], [7.717, 4.124, 23.452], [9.326, 3.994, 19.23], [9.465, 5.273, 23.881], [4.228, 6.861, 18.061], [0.716, 4.123, 23.458], [6.027, 4.014, 19.224], [5.964, 2.834, 23.824], [5.825, 1.603, 20.21], [0.716, 0.34, 22.064], [0.718, 5.588, 22.065], [2.464, 2.833, 23.829], [9.468, 6.707, 22.352], [4.207, 8.118, 21.869], [1.068, 9.838, 19.11], [4.215, 5.592, 22.064], [2.167, 5.972, 15.678], [7.764, 6.408, 18.288], [7.764, 1.224, 18.551], [2.62, 1.236, 13.363], [6.295, 9.609, 15.038], [2.182, 5.008, 13.771], [5.212, 3.191, 15.468], [0.658, 0.15, 11.84], [4.734, 7.818, 14.037], [6.422, 6.972, 15.757], [2.835, 9.474, 12.861], [8.567, 4.594, 14.714], [6.145, 1.307, 16.504], [2.491, 7.262, 20.228], [0.893, 1.579, 17.946], [1.92, 1.051, 10.108], [2.592, 5.6, 17.475], [4.444, 1.094, 14.611], [4.234, 4.176, 13.433], [7.673, 2.912, 19.702], [4.312, 4.559, 16.947], [1.128, 8.263, 11.374], [10.093, 8.524, 13.51]]}, "structure_after_r2SCAN": {"cell_angstrom": [10.5, 10.5, 29.0], "elements": "O O O O Si O O Si Si Si O O Si O O O O Si Si O O O O O Si Si O Si O O O O O Si Si Si O Si Si Si Si O O O O O O Si O O O O O O O O O O Si Si Si O O Si O O Si O O O Si O O O Hf O O Hf O O O Hf O O Hf O Hf Hf O O O O Hf Hf Hf O O O Hf Hf O O O O O O O Hf Hf Hf Hf O O Hf Hf O O O O Hf O O Hf Hf O Hf O Hf O O O Hf O O O O O O Hf O O O O O O Dy O Dy Dy O O O O Dy O O O Dy Zr O O Zr O Dy O", "tags": "010010111110011101101110100110101000000001110010011010100001000001101110212112121222212221121112211222222211111112221111121121121212121222221211111111111111111111111", "positions_angstrom": [[6.782, 2.084, 7.354], [10.116, 5.851, 15.61], [2.41, 1.189, 8.151], [6.141, 0.869, 5.114], [3.871, 8.185, 12.856], [6.708, 7.78, 6.383], [5.932, 5.837, 11.954], [9.766, 0.691, 11.68], [10.315, 5.27, 9.656], [8.97, 8.611, 12.493], [2.804, 3.055, 14.808], [4.824, 8.987, 5.235], [7.979, 6.825, 6.801], [4.055, 1.362, 11.203], [4.665, 6.125, 9.728], [1.829, 2.639, 11.815], [10.348, 5.186, 8.036], [5.524, 6.925, 10.824], [8.349, 7.281, 9.735], [9.706, 1.882, 7.757], [1.944, 9.243, 9.373], [5.119, 10.022, 16.503], [8.78, 5.757, 10.031], [5.014, 4.557, 7.551], [6.625, 7.899, 14.346], [10.426, 5.354, 6.421], [1.465, 5.712, 5.969], [0.365, 3.316, 11.887], [6.813, 7.565, 10.109], [2.702, 5.34, 8.247], [-0.002, 3.821, 10.38], [10.083, 3.88, 5.864], [9.758, 2.176, 12.334], [9.359, 0.531, 8.591], [7.016, 2.098, 5.741], [4.957, 0.007, 5.843], [5.346, 5.989, 5.293], [6.513, 0.741, 8.211], [1.21, 9.049, 7.875], [5.143, 7.518, 5.902], [9.977, 2.309, 6.21], [9.223, 8.188, 10.868], [8.695, 10.221, 12.428], [0.825, 6.32, 10.317], [9.336, 6.486, 5.925], [7.905, 10.429, 8.23], [6.917, 3.99, 13.621], [2.366, 6.455, 7.12], [0.948, 1.643, 5.875], [7.752, 7.738, 13.119], [5.972, 1.287, 9.607], [7.331, 5.355, 6.99], [4.651, 8.169, 11.399], [8.602, 1.874, 5.401], [4.098, 3.465, 9.663], [1.222, 7.476, 7.665], [6.362, 3.542, 5.341], [3.753, 7.246, 6.766], [2.174, 0.802, 6.555], [5.861, 4.287, 12.459], [5.979, 4.816, 6.271], [10.334, 9.829, 8.15], [5.356, 10.391, 7.44], [4.13, 4.898, 8.868], [1.809, 9.721, 6.527], [2.736, 7.02, 12.668], [5.066, 2.352, 10.412], [3.577, 0.885, 5.735], [9.4, 0.943, 10.124], [6.114, 3.242, 11.248], [5.938, 0.148, 15.24], [8.545, 7.534, 8.121], [8.448, 5.541, 21.514], [3.134, 1.73, 19.608], [3.196, 6.66, 21.811], [1.451, 6.84, 17.638], [2.569, 9.778, 16.006], [10.198, 1.408, 21.812], [10.387, 1.61, 19.694], [8.446, 8.067, 21.322], [3.191, 4.284, 19.196], [4.946, 4.076, 22.911], [4.938, 2.819, 21.328], [6.696, 8.032, 23.274], [3.196, 1.411, 21.812], [9.844, 2.989, 15.612], [6.698, 6.658, 21.806], [4.946, 9.325, 22.909], [3.199, 5.226, 23.341], [4.621, 9.924, 18.913], [7.036, 9.063, 18.517], [1.443, 8.066, 21.325], [6.466, 0.425, 17.957], [3.332, 0.224, 17.605], [10.403, 5.559, 17.447], [6.7, 5.224, 23.335], [1.444, 2.817, 21.33], [6.659, 6.82, 19.736], [6.665, 5.652, 17.197], [6.697, 1.409, 21.811], [10.197, 2.781, 23.283], [3.194, 8.033, 23.28], [6.696, -0.027, 23.338], [3.198, -0.025, 23.339], [4.946, 0.294, 21.519], [8.446, 2.816, 21.327], [10.293, 9.934, 16.213], [1.161, 2.541, 15.767], [10.349, 0.23, 18.033], [4.888, 3.148, 19.079], [5.086, 8.041, 19.205], [1.206, 0.998, 14.358], [10.844, 4.447, 13.053], [1.446, 9.322, 22.91], [8.447, 9.321, 22.908], [10.197, -0.029, 23.339], [7.368, 4.183, 16.165], [4.753, 1.82, 17.567], [9.924, 9.123, 19.058], [1.341, 8.018, 19.253], [10.249, 6.721, 19.697], [8.447, 0.292, 21.521], [8.43, 7.776, 19.226], [1.078, 9.624, 14.78], [10.196, 8.03, 23.277], [1.55, 2.991, 19.142], [1.532, 4.143, 17.245], [8.448, 4.075, 22.907], [10.011, 3.977, 18.797], [10.196, 5.224, 23.337], [4.94, 6.891, 17.59], [1.447, 4.073, 22.914], [6.811, 4.075, 18.902], [6.696, 2.784, 23.279], [6.516, 1.615, 19.652], [1.447, 0.29, 21.52], [1.449, 5.539, 21.521], [3.195, 2.783, 23.284], [10.199, 6.658, 21.808], [4.938, 8.069, 21.325], [1.788, 9.809, 18.603], [4.946, 5.543, 21.52], [3.076, 5.834, 15.474], [8.493, 6.384, 17.797], [8.478, 1.132, 18.056], [3.158, 1.437, 13.261], [6.882, 9.468, 14.692], [2.531, 5.008, 13.607], [5.599, 3.12, 15.35], [0.72, -0.021, 11.599], [5.046, 7.851, 13.915], [6.877, 6.789, 15.47], [2.954, 9.52, 13.089], [8.911, 4.493, 14.492], [6.844, 1.249, 16.041], [3.214, 7.201, 19.634], [1.492, 1.566, 17.512], [2.181, 0.91, 10.14], [3.249, 5.647, 17.344], [5.072, 1.088, 14.261], [4.43, 3.955, 13.142], [8.413, 2.84, 19.189], [4.906, 4.358, 17.161], [1.264, 8.147, 11.239], [10.42, 8.402, 13.222]]}, "notes_on_the_results": {"known_limit": "Where our DFT code holds a lanthanide's 4f shell in the core, it uses pslibrary's PAW files with an added f projector. That projector was set by agreement with VASP, so a repeat in VASP isn't wholly independent. "}, "run_times": ["melt and quench of 2 cells with the learned potential PET-MAD, 64 runs (165 atoms): 3,005 to 5,240 s each on 4 vCPUs (AMD EPYC).", "r²SCAN relaxation in our DFT code, 128 runs (165 atoms): 149 to 958 s each on 16 vCPUs (AMD EPYC, Intel Xeon).", "HSE06 single point in our DFT code, 4 runs (165 atoms): 611 to 1,019 s each on 16 vCPUs (AMD EPYC, Intel Xeon)."]}